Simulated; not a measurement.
{"formula": "EuGd(PO4)2", "space_group": "I-4m2", "property": "Mössbauer parameters", "of": {"nucleus": "155Gd"}, "method": {"name": "r²SCAN", "program": "dft", "known_error": "In our tests its isomer shifts missed 17 measured ones by 0.02 mm/s on average, of a range of 0.7."}, "notes": ["The parameters are for atoms at rest. Velocities are for the γ ray of 86.5 keV. The coupling is eQVzz, for the ground level's tabulated quadrupole moment Q of +1270 mb (Stone, IAEA, INDC(NDS)-0833, 2021).", "The isomer shift is against a source in SmPd₃, from the density at the nucleus by a straight line that is fitted to the measured shifts of 17 sites. Thirteen of those sites are in closely related silicides, and none is in an oxide. In our tests on three metals, Vzz was 0.4 to 1.6 times the measured one.", "Spin–orbit coupling is left out, which can move the gradients at and beside Eu and Gd. In our tests it moved some heavy elements' by next to nothing, and Bi's in Bi₂Se₃ by over half.", "The gradients are those of the magnetic state, whose order, uneven filling of the orbitals or slight distortion can give a site a gradient or an asymmetry that the structure's symmetry forbids.", "The remaining notes are on the crystal's structure and ground state.", "r²SCAN puts Eu's filled 4f levels too high, which narrows the gap of a compound of divalent Eu or closes it, and its volume can be 5% too small. It also binds trivalent Eu too weakly, by about 0.6 eV for each Eu atom beyond its usual error, in our test against measurement.", "Beside the open 4f shell of trivalent Ce, Eu or Yb, the gap in r²SCAN usually opens at the 4f levels, and was 4 to 8 times too narrow in our tests on five oxides.", "r²SCAN can choose the wrong magnetic order, or give one to a crystal that really has none."], "caution": "The crystal's structure or ground state is in some doubt; see the notes after the results.", "values": {"sites": {"Gd": {"isomer_shift_mm_per_s": 0.6, "quadrupole_coupling_mm_per_s": -3.73, "Vzz_1e21_V_per_m2": -8.46, "asymmetry": 0.18, "Vzz_axis": "along c"}}}, "structure": {"cell": {"a": 7.013, "c": 6.115}, "sites": [["Eu", "2a", 0, 0, 0], ["Gd", "2c", 0, 0.5, 0.25], ["P", "2b", 0, 0, 0.5], ["P", "2d", 0, 0.5, 0.75], ["O", "8i", 0.1731, 0, 0.6557], ["O", "8i", 0.3277, 0, 0.0934]], "relaxed_in": "r²SCAN", "starting_structure": "a calculated one, made by putting other elements into a structure from the Materials Project or the Crystallography Open Database and relaxing it with the learned potential PET-OMat"}, "ground_state": {"method": "r²SCAN", "program": "dft", "energy_above_hull_meV_per_atom": 3, "magnetic_order": "ferromagnetic", "kind_of_order_is_decided_in_this_method": false}, "notes_on_the_results": {"notes": ["No hyperfine field is given, since in our tests at Eu and Gd its contact part was 3 to 8 times the whole measured field.", "The remaining notes are on the crystal's structure and ground state.", "Its Eu has a moment of about 6 μB, which marks it as trivalent, or nearly so. The real trivalent ion has no moment in its ground state, since its orbital moment, which is left out here, cancels its spin. r²SCAN also puts its one empty majority-spin 4f level at or just above the Fermi level, which closes any real gap or makes it far too narrow.", "The magnetic order is undecided, since the lowest states are too close to rank with confidence.", "A distortion to a lower symmetry shifts atoms by up to 0.02 Å, which is averaged out in the structure that is given."]}, "run_times": {"this_property": ["r²SCAN single point with electric field gradients, 2 runs (24 atoms, 128 k-points, spin-polarised): 5.5 to 8.7 min each on 16 vCPUs."]}}